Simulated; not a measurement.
{"title": "Sb(CH₃)₃(g) → Sb(CH₃)₂* + CH₃*, at two bonded surface atoms (bare Ge and bare Ge) on otherwise H-covered Ge(110)", "sort": "dissociative adsorption", "process": "epitaxy on Ge from the vapour, or its doping, pretreatment or contamination", "equation": "Sb(CH₃)₃(g) → Sb(CH₃)₂* + CH₃*", "surface": "H-covered Ge(110): unreconstructed. Each dangling bond bears H, except at the reacting site. The site is two bonded surface atoms (Ge and Ge), which are bare. What it costs to uncover a site isn't counted. In the equation, * marks a group on the surface.", "molecules": ["trimethylantimony"], "series": [{"series": "dissociative adsorption, as the reaction changes (crystal: Ge; face: (110); cover of the other sites: H; at two bonded surface atoms (bare Ge and bare Ge))", "what_changes": "the reaction", "here": "Sb(CH₃)₃(g) → Sb(CH₃)₂* + CH₃*"}, {"series": "dissociative adsorption, as the crystal changes (reaction: Sb(CH₃)₃(g) → Sb(CH₃)₂* + CH₃*; face: (110); cover of the other sites: H; site: two bonded surface atoms)", "what_changes": "the crystal", "here": "Ge, at two bonded surface atoms (bare Ge and bare Ge)"}, {"series": "dissociative adsorption, as the face changes (reaction: Sb(CH₃)₃(g) → Sb(CH₃)₂* + CH₃*; crystal: Ge; cover of the other sites: H)", "what_changes": "the face", "here": "(110), at two bonded surface atoms (bare Ge and bare Ge)"}], "method": {"slab": "The slab has 5 atomic layers, and was built at the bulk's r²SCAN+rVV10 lattice constants. Its lowest layer is held, as is the underside's ending of H. The top's reconstruction and cover were chosen, and weren't tested against others. For this record DFT relaxed all but the 24 held atoms of the slab's 82 (Ge₆₀H₂₂), in a periodic cell of 12.00 by 11.31 Å at 90° (1.36 nm²) that is 27.5 Å high.", "dft": "Plane-wave PAW DFT in our DFT code, with a cutoff of 510 eV (around which the plane waves fade out), a 2×2 mesh of k-points shifted from Γ by 0.5 and 0.5 of a step, Gaussian smearing of 0.02 eV and a dipole correction. Each gas is one molecule in a box, at the same cutoff. Structures were converged on r²SCAN+rVV10's own forces, to 0.03 eV/Å unless a doubt says otherwise, by our optimiser, in which a learned potential only chooses the next point. Each energy is then a single point with a search for lower electronic states, magnetic ones included. The values in HSE06-D3(BJ), rev-vdW-DF2 and RPBE are such single points on r²SCAN+rVV10's structures, and not those methods' own minima or saddles. RPBE has no dispersion term, so can put a state that dispersion binds, as it does a large adsorbed molecule, far too high.", "search": "Paths were searched with the potential PET-MAD (PET-MAD-S 1.6, learned from r²SCAN without spin), with D3(BJ) added. From 2 choices of reacting atoms it relaxed 112 poses with the bonds half made, tried to climb from 19 of them to saddles, and drove the bonds from 10 other starts, and found 11 paths, repeats included. 3 of the lowest paths were then tried in DFT. The record gives one that runs downhill from the gas if there is one, and otherwise the lowest, preferring those without side reactions. Each saddle has a negative curvature in DFT, and was followed down on both sides. A lower path, or another reaction altogether, may exist. Any barrier between the gas and the path's start wasn't searched for in DFT.", "clusters": "A value “on a cluster” is the slab's in HSE06-D3(BJ), plus the named method's less HSE06-D3(BJ)'s on C3H21Ge6Sb, which is cut from each structure around the reacting atoms, with H on its 10 cut bonds. A gas is its own cluster. Those runs are our DFT code's, all-electron and scalar-relativistic, with the functionals in x2c-TZVPPall with added diffuse functions, and with no counterpoise correction. Whatever the cluster leaves out, such as most of a molecule's binding by dispersion, stays the hybrid's. As a test of the cut, the change from r²SCAN+rVV10 to HSE06-D3(BJ) in the barrier differs by 0.05 eV between cluster and slab, or 3% of that value.", "zero_point_terms": "They are harmonic, from the vibrations of 13 atoms at and around the reacting bonds, with all the others held. Each is for r²SCAN+rVV10's own states, and needn't suit a method whose value is between others. None is given for a value whose free molecule isn't wholly among those atoms.", "warnings": "The optimiser's points go through the program's interface for dynamics, which can warn of a trajectory's energy whenever the search jumps to an unrelated structure. A real change of electronic state at a given structure shows against its single point, and is then listed as a doubt."}, "known_errors": ["This sort of step missed our check against measurements. Against 3 measured activation energies of hydrides' and HCl's sticking on Si(001) and Ge(001), with zero-point terms added and the lowest of our mechanisms for each, r²SCAN+rVV10 was off by 0.33 eV on average (98% of their mean size), and too low in each. On the same structures the error was 0.26 eV (77%) in HSE06-D3(BJ), 0.21 eV (62%) in rev-vdW-DF2, 0.19 eV (57%) in RPBE. An apparent activation energy of sticking is only a rough measure of the saddle's energy from the gas.", "In 94 random steps of this kind, a second search with two to four times the tries found a path more than 0.1 eV lower, or one with no barrier, in 6, where barriers averaged 1.0 eV. Six slower ones hadn't ended, and neither search can find a mechanism that wasn't among its routes.", "On our structures, mostly of non-metals, VASP's single points repeated 133 of r²SCAN+rVV10's barriers to 0.008 eV on average (1% of their mean size), and 159 reaction energies to 0.012 eV (1%). A finer k-mesh moved such values by under 0.01 eV on average (under 1%), and by 0.17 eV at most.", "Energies are electronic ones, extrapolated to no smearing, with no zero-point, thermal or entropy terms and no spin–orbit coupling. They hold for this slab and coverage, and the slab's size wasn't varied for this case."], "doubts": ["Some of these results are doubtful; see the notes after them."], "reacting_bonds": {"site_and_mechanism": "Sb(CH₃)₂ goes to a surface Ge atom and CH₃ to the other", "bonds_to_form": ["Sb83–Ge8", "C84–Ge4"], "bonds_to_break": ["Sb83–C84"]}, "outcome": "One saddle was found on the path.", "values": [{"quantity": "barrier", "definition": "The energy of the saddle less that of the adsorbed complex. The path itself starts 0.83 eV above the latter, and no barrier between those two was calculated.", "eV": {"r²SCAN+rVV10": 1.59, "HSE06-D3(BJ)": 1.68, "rev-vdW-DF2": 1.45, "RPBE": 1.6, "ωB97M-V on a cluster": 1.66}, "agreement": "The slab's 3 methods with dispersion span 0.23 eV, or 14% of r²SCAN+rVV10's value.", "zero_point_term_to_add_eV": {"r²SCAN+rVV10": -0.04}}, {"quantity": "saddle's energy from the gas", "definition": "The energy of the saddle less that of the reactants apart. It's negative where the saddle lies below the gas's level.", "eV": {"r²SCAN+rVV10": 0.38, "HSE06-D3(BJ)": 0.24, "rev-vdW-DF2": 0.49, "RPBE": 1.46, "ωB97M-V on a cluster": 0.35}, "agreement": "The slab's 3 methods with dispersion agree on the sign, and span 0.25 eV, or 66% of r²SCAN+rVV10's value. RPBE, without dispersion, has the same sign as r²SCAN+rVV10."}, {"quantity": "reverse barrier", "definition": "The energy of the saddle less that of the path's end.", "eV": {"r²SCAN+rVV10": 2.56, "HSE06-D3(BJ)": 2.7, "rev-vdW-DF2": 2.26, "RPBE": 2.3, "ωB97M-V on a cluster": 2.72}, "agreement": "The slab's 3 methods with dispersion span 0.44 eV, or 17% of r²SCAN+rVV10's value.", "zero_point_term_to_add_eV": {"r²SCAN+rVV10": -0.03}}, {"quantity": "adsorption energy", "definition": "The energy of the adsorbed complex less that of the reactants apart. It's negative where the gas binds, before it reacts. Only places near the reacting sites were searched.", "eV": {"r²SCAN+rVV10": -1.21, "HSE06-D3(BJ)": -1.44, "rev-vdW-DF2": -0.96, "RPBE": -0.14, "ωB97M-V on a cluster": -1.31}, "agreement": "The slab's 3 methods with dispersion agree on the sign, and span 0.48 eV, or 40% of r²SCAN+rVV10's value. RPBE, without dispersion, has the same sign as r²SCAN+rVV10."}, {"quantity": "reaction energy", "definition": "The energy of the path's end less that of the reactants apart. It's negative where the step releases energy. The product is the minimum in which this path ends, and may not be the lowest.", "eV": {"r²SCAN+rVV10": -2.18, "HSE06-D3(BJ)": -2.46, "rev-vdW-DF2": -1.76, "RPBE": -0.84, "ωB97M-V on a cluster": -2.37}, "agreement": "The slab's 3 methods with dispersion agree on the sign, and span 0.70 eV, or 32% of r²SCAN+rVV10's value. RPBE, without dispersion, has the same sign as r²SCAN+rVV10."}], "rate_constants": {"about": "log₁₀ of rates in s⁻¹ over one saddle at one site, by harmonic transition-state theory. Each takes its method's energies, and r²SCAN+rVV10's quantum vibrations of the atoms that the zero-point terms cover, with those under 50 cm⁻¹ raised to that. The spread is that of the methods with dispersion. It isn't the whole error, since tunnelling, other paths, anharmonic motion and the other atoms' entropy are left out. None is given where a barrier is too low for the theory, or from a molecule that the method binds by under 3kT. They haven't been checked against measurements, and aren't rates of growth or etching.", "tables": [{"of": "From the adsorbed complex over the saddle. The molecule can desorb instead, so this doesn't rank gases by how readily they react.", "rates": [{"celsius": 300, "log10_per_second": {"r²SCAN+rVV10": -1.1, "HSE06-D3(BJ)": -1.9, "rev-vdW-DF2": 0.1, "RPBE": null, "ωB97M-V on a cluster": -1.7}, "spread_in_decades": 2.0}, {"celsius": 400, "log10_per_second": {"r²SCAN+rVV10": 1.0, "HSE06-D3(BJ)": 0.2, "rev-vdW-DF2": 2.0, "RPBE": null, "ωB97M-V on a cluster": 0.4}, "spread_in_decades": 1.8}, {"celsius": 500, "log10_per_second": {"r²SCAN+rVV10": 2.5, "HSE06-D3(BJ)": 1.8, "rev-vdW-DF2": 3.3, "RPBE": null, "ωB97M-V on a cluster": 2.0}, "spread_in_decades": 1.5}]}, {"of": "Backwards from the path's end over the saddle.", "rates": [{"celsius": 300, "log10_per_second": {"r²SCAN+rVV10": -9.9, "HSE06-D3(BJ)": -11.1, "rev-vdW-DF2": -7.2, "RPBE": -7.6, "ωB97M-V on a cluster": -11.3}, "spread_in_decades": 4.1}, {"celsius": 400, "log10_per_second": {"r²SCAN+rVV10": -6.6, "HSE06-D3(BJ)": -7.6, "rev-vdW-DF2": -4.3, "RPBE": -4.7, "ωB97M-V on a cluster": -7.8}, "spread_in_decades": 3.5}, {"celsius": 500, "log10_per_second": {"r²SCAN+rVV10": -4.1, "HSE06-D3(BJ)": -5.0, "rev-vdW-DF2": -2.1, "RPBE": -2.4, "ωB97M-V on a cluster": -5.1}, "spread_in_decades": 3.0}]}]}, "states": {"about": "All of these are r²SCAN+rVV10's, unless a key names another method. An atom's number is its place in the cell, and a bonded neighbour is any atom within about 1.3 times the sum of the covalent radii, which at a saddle can be a mere contact. Energies count from the surface before the step, with any arriving gas far away. An imaginary wavenumber is from DFT's curvature along a direction that the optimiser's model gave, so its size is a lower limit. Stiff vibrations are the harmonic ones above 1300 cm⁻¹, of the atoms around the reacting bonds alone. Bader's charges are left out where their basins were doubtful, and on a slab with covalent bonds between like atoms, where their signs can mislead. Löwdin's are on another scale, and are too positive by the electrons that their orbitals miss, as their mean shows. A slab's gap and edges are those of the whole thin slab at its k-points, surface states and underside included, so they aren't the material's own. Those points omit Γ, so they can overstate even the slab's gap, and serve only to compare states. Where a molecule has no bound empty level, its LUMO is a state of its box. The dipole is the whole cell's, and is positive where its positive end is on top.", "in_order": [{"state": "the surface before the step", "is": "a minimum", "bonded_neighbours_Å": {"Ge4": "Ge8 2.43, Ge7 2.43, Ge16 2.43", "Ge8": "Ge4 2.43, Ge5 2.50, Ge20 2.57"}, "loewdin_charges_e": {"Ge4": 0.18, "Ge8": -0.08, "mean of all atoms": 0.03}, "gap_eV": {"r²SCAN+rVV10": 0.98, "HSE06-D3(BJ)": 1.33}, "band_edges_from_the_vacuum_eV": {"r²SCAN+rVV10": {"highest_filled": -5.0, "lowest_empty": -4.02}, "HSE06-D3(BJ)": {"highest_filled": -5.14, "lowest_empty": -3.81}}, "dipole_e_Å": -0.06}, {"state": "the arriving gas", "is": "a molecule of SbC₃H₉", "lengths_Å": {"Sb83–C84": 2.16}, "stiff_vibrations_per_cm": [1452, 1459, 3038, 3130, 3134], "bonded_neighbours_Å": {"Sb83": "C92 2.16, C88 2.16, C84 2.16", "C84": "H87 1.09, H85 1.09, H86 1.09, Sb83 2.16"}, "loewdin_charges_e": {"Sb83": 0.75, "C84": -0.71, "mean of all atoms": 0.03}, "homo_lumo_gap_eV": {"r²SCAN+rVV10": 5.38, "HSE06-D3(BJ)": 5.57}}, {"state": "the adsorbed complex", "is": "a minimum off the path, the lowest that was found with the gas whole, which may lie at another site", "energy_eV": -1.21, "lengths_Å": {"Sb83–C84": 2.14, "Sb83–Ge4": 2.75, "Sb83–Ge8": 3.83}, "stiff_vibrations_per_cm": [1448, 1453, 3042, 3140, 3147], "bonded_neighbours_Å": {"Ge4": "Ge16 2.46, Ge7 2.46, Ge8 2.50, Sb83 2.75", "Ge8": "Ge4 2.50, Ge5 2.50, Ge20 2.50", "Sb83": "C88 2.14, C84 2.14, C92 2.15, Ge4 2.75", "C84": "H87 1.09, H85 1.09, H86 1.09, Sb83 2.14"}, "loewdin_charges_e": {"Ge4": 0.02, "Ge8": -0.18, "Sb83": 1.08, "C84": -0.71, "mean of all atoms": 0.03}, "gap_eV": {"r²SCAN+rVV10": 1.77, "HSE06-D3(BJ)": 2.14}, "dipole_e_Å": 0.67, "other_bonds_since_the_reactants": "Ge4–Sb83 formed"}, {"state": "the path's start", "is": "a minimum", "energy_eV": -0.37, "lengths_Å": {"Sb83–Ge8": 3.7, "C84–Ge4": 3.52, "Sb83–C84": 2.17}}, {"state": "the saddle", "is": "a saddle", "energy_eV": 0.38, "lengths_Å": {"Sb83–Ge8": 3.12, "C84–Ge4": 2.19, "Sb83–C84": 2.58}, "angles_deg": {"C84–Sb83–Ge8": 95, "Sb83–C84–Ge4": 78}, "imaginary_wavenumber_per_cm": 153, "stiff_vibrations_per_cm": [1425, 1438, 3021, 3083, 3141], "bonded_neighbours_Å": {"Ge4": "C84 2.19, Ge7 2.46, Ge16 2.49, Ge8 2.56, Sb83 3.00", "Ge8": "Ge5 2.49, Ge20 2.51, Ge4 2.56, Sb83 3.12", "Sb83": "C88 2.15, C92 2.19, C84 2.58, Ge4 3.00, Ge8 3.12", "C84": "H85 1.09, H86 1.09, H87 1.09, Ge4 2.19, Sb83 2.58"}, "loewdin_charges_e": {"Ge4": 0.18, "Ge8": -0.2, "Sb83": 0.94, "C84": -0.66, "mean of all atoms": 0.03}, "gap_eV": {"r²SCAN+rVV10": 1.02, "HSE06-D3(BJ)": 1.38}, "dipole_e_Å": 0.59}, {"state": "the path's end", "is": "a minimum", "energy_eV": -2.18, "lengths_Å": {"Sb83–Ge8": 2.68, "C84–Ge4": 1.97, "Sb83–C84": 4.51}, "stiff_vibrations_per_cm": [1444, 1446, 3037, 3129, 3134], "bonded_neighbours_Å": {"Ge4": "C84 1.97, Ge7 2.44, Ge8 2.44, Ge16 2.45", "Ge8": "Ge4 2.44, Ge5 2.45, Ge20 2.45, Sb83 2.68", "Sb83": "C88 2.17, C92 2.17, Ge8 2.68", "C84": "H86 1.09, H87 1.09, H85 1.09, Ge4 1.97"}, "loewdin_charges_e": {"Ge4": 0.28, "Ge8": -0.05, "Sb83": 0.56, "C84": -0.66, "mean of all atoms": 0.03}, "gap_eV": {"r²SCAN+rVV10": 2.07, "HSE06-D3(BJ)": 2.43}, "dipole_e_Å": 0.24}]}, "structures": {"about": "Positions in Å of the reacting groups and the atoms that hold them, with the vacuum along +z. The slab is periodic in its plane, so two bonded atoms may be printed a cell apart. The minima and saddles are r²SCAN+rVV10's.", "the path's start": "Ge4 2.24 4.64 14.84; Ge5 5.96 4.31 15.21; Ge7 0.05 5.66 15.14; Ge8 4.12 5.94 15.68; Ge16 2.04 2.83 13.22; Ge20 3.94 6.98 13.32; Sb83 3.25 4.01 18.71; C84 1.77 2.73 17.77; H85 1.93 1.71 18.10; H86 0.76 3.05 18.04; H87 1.85 2.73 16.68; C88 1.92 5.68 19.04; H89 1.82 6.26 18.12; H90 0.94 5.32 19.35; H91 2.34 6.32 19.81; C92 2.86 3.16 20.67; H93 3.35 3.75 21.43; H94 1.79 3.14 20.85; H95 3.25 2.14 20.71", "the saddle": "Ge4 2.08 4.41 15.18; Ge5 5.92 4.32 15.18; Ge7 -0.01 5.70 15.15; Ge8 4.09 5.95 15.59; Ge16 2.03 2.85 13.24; Ge20 3.99 6.98 13.31; Sb83 3.20 4.11 17.95; C84 1.33 2.93 16.62; H85 1.90 2.02 16.77; H86 0.77 3.22 17.51; H87 0.57 2.70 15.87; C88 1.92 5.68 18.65; H89 2.01 6.56 18.02; H90 0.88 5.34 18.69; H91 2.25 5.92 19.66; C92 2.48 2.74 19.49; H93 3.06 2.96 20.39; H94 1.42 2.89 19.70; H95 2.67 1.71 19.20", "the path's end": "Ge4 1.99 4.26 15.25; Ge5 5.96 4.26 15.18; Ge7 -0.01 5.65 15.18; Ge8 3.98 5.68 15.29; Ge16 2.00 2.84 13.25; Ge20 4.00 7.07 13.27; Sb83 4.19 7.01 17.61; C84 1.97 3.14 16.87; H85 2.87 2.53 16.90; H86 1.95 3.77 17.76; H87 1.10 2.50 16.86; C88 2.19 6.74 18.41; H89 1.54 7.55 18.08; H90 1.75 5.79 18.12; H91 2.29 6.78 19.49; C92 4.96 5.28 18.67; H93 4.90 5.50 19.73; H94 4.39 4.38 18.44; H95 6.01 5.11 18.40"}, "notes_on_the_results": {"doubts": ["The path's start lies 0.83 eV above the adsorbed complex. No path up to it was converged, so a higher saddle may lie there. Or a much easier way may start from that complex."]}, "run_times": ["relaxations with the learned potential PET-MAD and D3(BJ) (82 atoms): 18 s on 8 vCPUs (Intel Xeon).", "search for the step's paths with the learned potential PET-MAD and D3(BJ) (95 atoms): 1,465 s on 16 vCPUs (Intel Xeon).", "r²SCAN+rVV10 relaxation in our DFT code, with the learned potential PET-MAD choosing the steps, 2 runs (82 to 95 atoms): 131 to 158 s each on 16 vCPUs (AMD EPYC, Intel Xeon).", "r²SCAN+rVV10 single point in our DFT code, with a search for lower electronic states, 5 runs (82 to 95 atoms): 199 to 475 s each on 16 vCPUs (AMD EPYC, Intel Xeon, Intel Xeon 6975P-C).", "r²SCAN+rVV10 relaxation of a molecule in our DFT code, with the learned potential PET-MAD choosing the steps (13 atoms): 42 s on 8 vCPUs (AMD EPYC).", "r²SCAN+rVV10 single point of a molecule in our DFT code, with a search for lower electronic states (13 atoms): 45 s on 8 vCPUs (AMD EPYC).", "r²SCAN+rVV10 search for saddles and their ends in our DFT code, with the learned potential PET-MAD choosing the steps (95 atoms): 1,501 s on 16 vCPUs (AMD EPYC).", "rev-vdW-DF2 single point of a molecule in our DFT code, with a search for lower electronic states (13 atoms): 38 s on 8 vCPUs (Intel Xeon).", "RPBE single point of a molecule in our DFT code, with a search for lower electronic states (13 atoms): 15 s on 8 vCPUs (Intel Xeon).", "HSE06-D3(BJ) single point of a molecule in our DFT code, with a search for lower electronic states (13 atoms): 32 s on 8 vCPUs (Intel Xeon).", "rev-vdW-DF2 single point in our DFT code, with a search for lower electronic states (82 atoms): 182 s on 16 vCPUs (AMD EPYC).", "RPBE single point in our DFT code, with a search for lower electronic states (82 atoms): 160 s on 16 vCPUs (Intel Xeon).", "HSE06-D3(BJ) single point in our DFT code, with a search for lower electronic states (82 atoms): 23 s on one H200.", "rev-vdW-DF2 single points on 3 structures in our DFT code, with a search for lower electronic states (95 atoms): 293 s on 16 vCPUs (AMD EPYC).", "RPBE single points on 3 structures in our DFT code, with a search for lower electronic states (95 atoms): 426 s on 16 vCPUs (Intel Xeon).", "HSE06-D3(BJ) single points on 3 structures in our DFT code, with a search for lower electronic states (95 atoms): 81 s on one H100.", "r²SCAN+rVV10 force constants by finite differences in our DFT code, 4 runs (82 to 95 atoms): 572 to 4,513 s each on 16 vCPUs (AMD EPYC, Intel Xeon).", "r²SCAN+rVV10 force constants by finite differences in our DFT code (13 atoms): 210 s on 8 vCPUs (Intel Xeon).", "single points of a molecule or a capped cluster in HSE06-D3(BJ), ωB97M-V, r²SCAN+rVV10, in a triple-zeta basis, in our DFT code, 5 runs (13 to 31 atoms): 12 to 95 s each on 8 vCPUs (AMD EPYC, AMD EPYC 9755, Intel Xeon)."]}